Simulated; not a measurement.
{"title": "HCl turning OH into H₂O, on bare bixbyite Y₂O₃(111) (after 1 HCl)", "sort": "an anion's removal by an acid", "process": "chemical etching, by neutral molecules or atoms in a vacuum, with no ions, light or solvent", "equation": "*Y + *OH + HCl(g) → *Y–Cl + H₂O(g)", "notation": "A star marks an atom that is bound to the rest of the solid, a dot a dangling bond, and (g) one molecule or atom in the gas. A cation is written with every halogen that touches it, shared ones included, and without its other anions, so that isn't its valence.", "surface": "bare bixbyite Y₂O₃(111). The surface had already been through *Y + *O + HCl(g) → *Y–Cl + *O–H. Each earlier step gave the lowest such product that a search found, whatever its barrier.", "molecules": ["HCl, hydrogen chloride"], "series": [{"series": "A molecule parts over two of the surface's atoms (the etchant: HCl; the proton's relay: none; the earlier steps: 1 × HCl on one anion; the atoms to which its halves are drawn: a cation and OH)", "what_changes": "the surface and its site", "here": "bare bixbyite Y₂O₃(111); Y and OH"}, {"series": "A molecule parts over two of the surface's atoms (the etchant: HX; the proton's relay: none; the surface: bare bixbyite Y₂O₃(111); the earlier steps: 1 × HX on one O; the atoms to which its halves are drawn: Y and OH)", "what_changes": "the halogen X", "here": "Cl"}], "method": {"slab": "The slab was cut from the bulk crystal, with 3 trilayers, of which the lowest is held. Its back is bare and relaxed. For this record DFT relaxed all but the 40 held atoms of the slab's 122 (Y₄₈HO₇₂Cl), in a periodic cell of 14.97 by 14.97 Å at 120° (1.94 nm²) that is 25 Å high. The cell's sides and the held atoms' places were set beforehand, with our DFT code, another plane-wave PAW code.", "dft": "Plane-wave PAW DFT in VASP 6.6.1, with a cutoff of 500 eV, the Γ point alone, Gaussian smearing of 0.01 eV and a dipole correction. Each gas is one molecule in a box, at the same cutoff. The PAW datasets are VASP's Cl_h, H_GW, O_GW_new and Y_sv, whose projectors are applied in real space on slabs. Structures were converged on r²SCAN+rVV10's own forces, to 0.03 eV/Å unless a doubt says otherwise, by our optimiser, in which a learned potential only chooses the next point. A few later relaxations took BFGS steps instead. Each energy is then a single point from a fresh start, with its total moment held at a whole number. Where a closed shell on a slab had orbitals that polarise easily, or a narrow gap, a start with opposed moments was tried too, and a triplet if that won, if the gap was narrow or, in r²SCAN+rVV10, if one atom had filled and empty levels close together. A molecule with a small gap was tried at other total moments. Other methods began from r²SCAN+rVV10's moments, and on a slab kept an open shell's total. The lowest state is given, and that search can miss a lower one. The values in HSE06-D3(BJ), rev-vdW-DF2 and RPBE are such single points on r²SCAN+rVV10's structures, and not those methods' own minima or saddles. RPBE has no dispersion term, so can put a state that dispersion binds, as it does a large adsorbed molecule, far too high. Short launches in RPBE start each run, seed its spins, and print the charges of r²SCAN+rVV10's orbitals, which they then hold still. Their energies and forces, of which VASP can warn, aren't used. HSE06's exact exchange is on VASP's coarser grid (PRECFOCK = Fast), which by an estimate puts about 1% of such cases off by 0.02 to 0.05 eV, or over 10% of a small value.", "search": "Paths were searched with the potential PET-MAD (PET-MAD-S 1.6, learned from r²SCAN without spin), with D3(BJ) added. From 4 choices of reacting atoms it relaxed 98 poses with the bonds half made, tried to climb from 4 of them to saddles, and drove the bonds from 26 other starts, and found 6 paths, repeats included. The choices were of these sorts: over two bonded atoms; over two atoms that aren't bonded. 2 of the lowest paths were then tried in DFT. The record gives one that runs downhill from the gas if there is one, and otherwise the lowest, preferring those without side reactions. Each saddle has a negative curvature in DFT, and was followed down on both sides. A lower path, or another reaction altogether, may exist. Any barrier between the gas and the path's start wasn't searched for in DFT. Beside those counts, a second search from 24 new starts, with another learned potential, offered DFT one further path. The lowest product was also sought by a second search, from new starts. DFT also relaxed an adsorbed form that was built from a like step's. That gave the adsorbed complex.", "zero_point_terms": "They are harmonic, from the vibrations of 19 atoms at and around the reacting bonds, with all the others held. DFT's are from central differences of 0.03 Å, which soften the turning of an X–H, so that a free H₂'s or HF's reads up to about 200i cm⁻¹. "}, "known_errors": ["This sort of step hasn't been checked against measurements. Where 17 saddles from the same search were set against experiments, mostly for small molecules on silicon and metals, r²SCAN+rVV10's energy from the gas was off by 0.38 eV on average (70% of their mean size), and too low in 16. These checks, and any counts of repeated searches, are from calculations in our DFT code, another code. The quickest 26 of 28 steps that were searched afresh in both codes had the same sort of outcome, though in one a search found only a part of the path. Their r²SCAN+rVV10 barriers and other energies differed by a mean 0.018 eV (under 2%), and by at most 0.05 eV but for two reaction energies (0.13 and 0.28 eV), whose searches probably found different products. The other 2 weren't compared.", "In a random 44 steps with a whole barrier, a harder search from another seed moved that by a mean 0.04 eV (3%), and lowered no highest saddle by over 0.05 eV, but in two it found only a barrier 0.3 or 0.5 eV (5 or 48%) higher. Of eight with a partial or stray path, it lowered one by 1.05 eV (75% of those barriers' mean). Of 11 with no barrier, it gave a saddle in one. ", "Energies are electronic ones, extrapolated to no smearing, with no zero-point, thermal or entropy terms and no spin–orbit coupling. They hold for this slab and coverage, and the slab's size wasn't varied for this case.", "A surface that earlier steps prepared may not be in its lowest form. "], "doubts": ["Some of these results are doubtful; see the notes after them."], "reacting_bonds": {"mechanism_searched": "The molecule's Cl goes to Y. Its H goes to OH, which leaves as H₂O.", "site_and_mechanism": "over two bonded atoms", "bonds_to_form": ["Y95–Cl123", "O118–H124"], "bonds_to_break": ["Cl123–H124"], "bonds_free_to_break_or_stay": ["O118–Y95", "O118–Y100", "O118–Y103"]}, "outcome": "One saddle was found on the path.", "values": [{"quantity": "barrier", "definition": "The energy of the saddle less that of the adsorbed complex. The path itself starts 0.34 eV above the latter, and no barrier between those two was calculated.", "eV": {"r²SCAN+rVV10": 0.81, "HSE06-D3(BJ)": 0.77, "rev-vdW-DF2": 0.82, "RPBE": 0.77}, "agreement": "The slab's 3 methods with dispersion span 0.05 eV, or 6% of r²SCAN+rVV10's value.", "zero_point_term_to_add_eV": {"r²SCAN+rVV10": 0.0}}, {"quantity": "saddle's energy from the gas", "definition": "The energy of the saddle less that of the reactants apart. It's negative where the saddle lies below the gas's level.", "eV": {"r²SCAN+rVV10": 0.12, "HSE06-D3(BJ)": 0.08, "rev-vdW-DF2": 0.19, "RPBE": 0.59}, "agreement": "The slab's 3 methods with dispersion agree on the sign, and span 0.11 eV, or 92% of r²SCAN+rVV10's value. RPBE, without dispersion, has the same sign as r²SCAN+rVV10.", "zero_point_term_to_add_eV": {"r²SCAN+rVV10": 0.03}}, {"quantity": "reverse barrier", "definition": "The energy of the saddle less that of the path's end.", "eV": {"r²SCAN+rVV10": 1.16, "HSE06-D3(BJ)": 1.21, "rev-vdW-DF2": 1.08, "RPBE": 1.0}, "agreement": "The slab's 3 methods with dispersion span 0.13 eV, or 11% of r²SCAN+rVV10's value.", "zero_point_term_to_add_eV": {"r²SCAN+rVV10": -0.13}}, {"quantity": "adsorption energy", "definition": "The energy of the adsorbed complex less that of the reactants apart. It's negative where the gas binds, before it reacts. Only places near the reacting sites were searched.", "eV": {"r²SCAN+rVV10": -0.69, "HSE06-D3(BJ)": -0.7, "rev-vdW-DF2": -0.62, "RPBE": -0.18}, "agreement": "The slab's 3 methods with dispersion agree on the sign, and span 0.08 eV, or 12% of r²SCAN+rVV10's value. RPBE, without dispersion, has the same sign as r²SCAN+rVV10.", "zero_point_term_to_add_eV": {"r²SCAN+rVV10": 0.03}}, {"quantity": "reaction energy", "definition": "The energy of the products apart less that of the reactants apart. It's negative where the step releases energy. The surface after was relaxed from this path's end, and may not be in its lowest form.", "eV": {"r²SCAN+rVV10": -0.4, "HSE06-D3(BJ)": -0.53, "rev-vdW-DF2": -0.34, "RPBE": -0.27}, "agreement": "The slab's 3 methods with dispersion agree on the sign, and span 0.19 eV, or 48% of r²SCAN+rVV10's value. RPBE, without dispersion, has the same sign as r²SCAN+rVV10.", "zero_point_term_to_add_eV": {"r²SCAN+rVV10": 0.07}}, {"quantity": "reaction energy before anything leaves", "definition": "The energy of the path's end less that of the reactants apart.", "eV": {"r²SCAN+rVV10": -1.04, "HSE06-D3(BJ)": -1.13, "rev-vdW-DF2": -0.88, "RPBE": -0.41}, "agreement": "The slab's 3 methods with dispersion agree on the sign, and span 0.25 eV, or 24% of r²SCAN+rVV10's value. RPBE, without dispersion, has the same sign as r²SCAN+rVV10.", "zero_point_term_to_add_eV": {"r²SCAN+rVV10": 0.16}}, {"quantity": "desorption energy of what leaves", "definition": "The energy of the products apart less that of the path's end. It includes the surface's relaxation afterwards, and no barrier to it was searched for.", "eV": {"r²SCAN+rVV10": 0.64, "HSE06-D3(BJ)": 0.6, "rev-vdW-DF2": 0.54, "RPBE": 0.15}, "agreement": "The slab's 3 methods with dispersion agree on the sign, and span 0.10 eV, or 16% of r²SCAN+rVV10's value. RPBE, without dispersion, has the same sign as r²SCAN+rVV10.", "zero_point_term_to_add_eV": {"r²SCAN+rVV10": -0.09}}], "rate_constants": {"about": "log₁₀ of rates in s⁻¹ over one saddle at one site, by harmonic transition-state theory. Each takes its method's energies, and r²SCAN+rVV10's quantum vibrations of the atoms that the zero-point terms cover, with those under 50 cm⁻¹ raised to that. The spread is that of the methods with dispersion. It isn't the whole error, since tunnelling, other paths, anharmonic motion and the other atoms' entropy are left out. None is given where a barrier is too low for the theory, or from a molecule that the method binds by under 3kT. They haven't been checked against measurements, and aren't rates of growth or etching.", "tables": [{"of": "From the gas over the saddle. It's for a free site and an ideal gas at 1 Torr, and holds while adsorbed molecules mostly desorb again. None is given where they would mostly fill the site.", "rates": [{"celsius": 250, "log10_per_second": {"r²SCAN+rVV10": 1.5, "HSE06-D3(BJ)": 1.9, "rev-vdW-DF2": 0.8, "RPBE": -3.1}, "spread_in_decades": 1.1}, {"celsius": 600, "log10_per_second": {"r²SCAN+rVV10": 2.1, "HSE06-D3(BJ)": 2.4, "rev-vdW-DF2": 1.7, "RPBE": -0.6}, "spread_in_decades": 0.7}]}, {"of": "From the adsorbed complex over the saddle. The molecule can desorb instead, so this doesn't rank gases by how readily they react.", "rates": [{"celsius": 25, "log10_per_second": {"r²SCAN+rVV10": -1.3, "HSE06-D3(BJ)": -0.6, "rev-vdW-DF2": -1.3, "RPBE": -0.6}, "spread_in_decades": 0.7}, {"celsius": 250, "log10_per_second": {"r²SCAN+rVV10": 4.6, "HSE06-D3(BJ)": 5.0, "rev-vdW-DF2": 4.6, "RPBE": 5.0}, "spread_in_decades": 0.4}, {"celsius": 600, "log10_per_second": {"r²SCAN+rVV10": 7.7, "HSE06-D3(BJ)": 8.0, "rev-vdW-DF2": 7.7, "RPBE": null}, "spread_in_decades": 0.3}]}, {"of": "Backwards from the path's end over the saddle. The molecule can desorb instead, so this doesn't rank gases by how readily they react.", "rates": [{"celsius": 25, "log10_per_second": {"r²SCAN+rVV10": -5.0, "HSE06-D3(BJ)": -5.8, "rev-vdW-DF2": -3.5, "RPBE": null}, "spread_in_decades": 2.3}, {"celsius": 250, "log10_per_second": {"r²SCAN+rVV10": 2.5, "HSE06-D3(BJ)": 2.1, "rev-vdW-DF2": 3.4, "RPBE": null}, "spread_in_decades": 1.3}, {"celsius": 600, "log10_per_second": {"r²SCAN+rVV10": 6.6, "HSE06-D3(BJ)": 6.3, "rev-vdW-DF2": 7.1, "RPBE": null}, "spread_in_decades": 0.8}]}]}, "notes": ["A separate search over sites and conformers found no product of this equation alone that lies more than 0.05 eV below this path's."], "states": {"about": "All of these are r²SCAN+rVV10's, unless a key names another method. An atom's number is its place in the cell, and a bonded neighbour is any atom within about 1.3 times the sum of the covalent radii, which at a saddle can be a mere contact. Energies count from the surface before the step, with any arriving gas far away. An imaginary wavenumber is from DFT's curvature along a direction that the optimiser's model gave, so its size is roughly a lower limit. Stiff vibrations are the harmonic ones above 1300 cm⁻¹, of the atoms around the reacting bonds alone. A slab's gap and edges are those of the whole thin slab at its k-points, surface states and underside included, so they aren't the material's own. Where a molecule has no bound empty level, its LUMO is a state of its box. The dipole is the whole cell's, and is positive where its positive end is on top. Bader's charges are from VASP's smooth valence density, in basins that critic2 found, and in tests lay up to 0.23 e from those of our DFT code (about 6% of Si's, and 10% of H's). ", "in_order": [{"state": "the surface before the step", "is": "a minimum", "lengths_Å": {"O118–Y95": 2.4, "O118–Y100": 2.39, "O118–Y103": 2.42}, "stiff_vibrations_per_cm": [3811], "bonded_neighbours_Å": {"Y100": "O119 2.19, O120 2.20, O81 2.27, O83 2.33, O82 2.36, O118 2.39", "Y103": "O88 2.18, O115 2.21, O83 2.24, O85 2.25, O118 2.42, Cl121 2.86", "O118": "H122 0.96, Y100 2.39, Y95 2.40, Y103 2.42"}, "bader_charges_e": {"Y95": 2.2, "Y100": 2.2, "Y103": 2.21, "O118": -1.44}, "gap_eV": {"r²SCAN+rVV10": 3.52, "HSE06-D3(BJ)": 4.38}, "band_edges_from_the_vacuum_eV": {"r²SCAN+rVV10": {"highest_filled": -5.76, "lowest_empty": -2.25}, "HSE06-D3(BJ)": {"highest_filled": -6.44, "lowest_empty": -2.06}}, "dipole_e_Å": -0.08}, {"state": "the arriving gas", "is": "a molecule of HCl", "lengths_Å": {"Cl123–H124": 1.28}, "stiff_vibrations_per_cm": [2979], "bonded_neighbours_Å": {"Cl123": "H124 1.28", "H124": "Cl123 1.28"}, "bader_charges_e": {"Cl123": -0.3, "H124": 0.3}, "homo_lumo_gap_eV": {"r²SCAN+rVV10": 7.79, "HSE06-D3(BJ)": 8.3}}, {"state": "the adsorbed complex", "is": "a minimum off the path, the lowest that was found with the gas whole, which may lie at another site", "energy_eV": -0.69, "lengths_Å": {"Cl123–H124": 1.35, "Cl123–Y96": 3.12, "H124–Cl121": 1.98}, "stiff_vibrations_per_cm": [2065, 3810], "bonded_neighbours_Å": {"Y96": "O113 2.20, O70 2.23, O90 2.23, O92 2.24, O84 2.25, Cl123 3.12", "Cl121": "Y99 2.97, Y103 3.02, Y97 3.11", "Cl123": "H124 1.35, Y96 3.12", "H124": "Cl123 1.35"}, "bader_charges_e": {"Y96": 2.17, "Cl121": -0.77, "Cl123": -0.48, "H124": 0.4, "sum over the atoms from the gas": -0.08}, "gap_eV": {"r²SCAN+rVV10": 3.52, "HSE06-D3(BJ)": 4.39}, "dipole_e_Å": -0.08, "other_bonds_since_the_reactants": "Y96–Cl123 formed"}, {"state": "the path's start", "is": "a minimum", "energy_eV": -0.35, "lengths_Å": {"Y95–Cl123": 4.06, "O118–H124": 3.16, "Cl123–H124": 1.3, "O118–Y95": 2.39, "O118–Y100": 2.37, "O118–Y103": 2.4}}, {"state": "the saddle", "is": "a saddle", "energy_eV": 0.12, "lengths_Å": {"Y95–Cl123": 3.21, "O118–H124": 1.44, "Cl123–H124": 1.39, "O118–Y95": 2.88, "O118–Y100": 2.43, "O118–Y103": 2.41}, "angles_deg": {"H124–Cl123–Y95": 59, "O118–Y95–Cl123": 55, "Cl123–H124–O118": 174, "Y95–O118–H124": 71, "Y100–O118–H124": 137, "Y103–O118–H124": 119}, "stiff_vibrations_per_cm": [1638, 3708], "bonded_neighbours_Å": {"Y100": "O119 2.19, O120 2.20, O81 2.24, O82 2.32, O83 2.33, O118 2.43", "Y103": "O88 2.17, O115 2.20, O83 2.25, O85 2.25, O118 2.41, Cl121 2.86", "O118": "H122 0.97, Y103 2.41, Y100 2.43", "Cl123": "H124 1.39, Y95 3.21", "H124": "Cl123 1.39"}, "bader_charges_e": {"Y95": 2.2, "Y100": 2.19, "Y103": 2.2, "O118": -1.38, "Cl123": -0.55, "H124": 0.44}, "gap_eV": {"r²SCAN+rVV10": 3.52, "HSE06-D3(BJ)": 4.39}, "dipole_e_Å": -0.43}, {"state": "the path's end", "is": "a minimum", "energy_eV": -1.04, "lengths_Å": {"Y95–Cl123": 2.81, "O118–H124": 0.97, "Cl123–H124": 3.9, "O118–Y95": 6.81, "O118–Y100": 4.34, "O118–Y103": 4.29}, "stiff_vibrations_per_cm": [1604, 3424, 3729], "bonded_neighbours_Å": {"Y100": "O119 2.17, O120 2.18, O81 2.24, O83 2.34, O82 2.34, Cl123 2.79", "Y103": "O88 2.15, O115 2.20, O83 2.25, O85 2.25, Cl123 2.80, Cl121 2.86", "O118": "H124 0.97, H122 0.98, Y98 2.56", "Cl123": "Y100 2.79, Y103 2.80, Y95 2.81", "H124": "O118 0.97"}, "bader_charges_e": {"Y95": 2.18, "Y100": 2.17, "Y103": 2.18, "O118": -1.33, "Cl123": -0.79, "H124": 0.65}, "gap_eV": {"r²SCAN+rVV10": 3.52, "HSE06-D3(BJ)": 4.39}, "dipole_e_Å": -0.41, "other_bonds_since_the_reactants": "Y98–O118, Y100–Cl123 and Y103–Cl123 formed"}, {"state": "the surface after the step", "is": "a minimum", "lengths_Å": {"Y95–Cl123": 2.8}, "bonded_neighbours_Å": {"Y100": "O119 2.18, O120 2.19, O81 2.24, O83 2.34, O82 2.36, Cl123 2.79", "Y103": "O88 2.16, O115 2.20, O83 2.25, O85 2.26, Cl123 2.80, Cl121 2.86", "Cl123": "Y100 2.79, Y95 2.80, Y103 2.80"}, "bader_charges_e": {"Y95": 2.18, "Y100": 2.18, "Y103": 2.18, "Cl123": -0.78}, "gap_eV": {"r²SCAN+rVV10": 3.52, "HSE06-D3(BJ)": 4.39}, "band_edges_from_the_vacuum_eV": {"r²SCAN+rVV10": {"highest_filled": -6.04, "lowest_empty": -2.52}, "HSE06-D3(BJ)": {"highest_filled": -6.71, "lowest_empty": -2.32}}, "dipole_e_Å": -0.37, "other_bonds_since_the_reactants": "Y100–Cl123 and Y103–Cl123 formed"}, {"state": "the leaving gas", "is": "a molecule of H₂O", "lengths_Å": {"O118–H124": 0.96}, "stiff_vibrations_per_cm": [1634, 3777, 3881], "bonded_neighbours_Å": {"O118": "H124 0.96, H122 0.96", "H124": "O118 0.96"}, "bader_charges_e": {"O118": -1.24, "H124": 0.61}, "homo_lumo_gap_eV": {"r²SCAN+rVV10": 7.19, "HSE06-D3(BJ)": 7.96}}]}, "structures": {"about": "Positions in Å of the reacting groups and the atoms that hold them, with the vacuum along +z. The minima and saddles are r²SCAN+rVV10's. The slab is periodic in its plane, so two bonded atoms may be printed a cell apart."}, "notes_on_the_results": {"doubts": ["In the adsorbed complex, from which the barrier counts, the gas is bonded to Y96 and not to the reacting site. It binds there by 0.69 eV in r²SCAN+rVV10, so much of that value may be its release, and not the reaction's own barrier."]}, "run_times": ["search for the lowest product with the learned potential PET-MAD and D3(BJ), 2 runs (122 to 124 atoms): 349 to 373 s each on 16 vCPUs (AMD EPYC).", "r²SCAN+rVV10 relaxation in VASP, with the learned potential PET-MAD choosing the steps (120 atoms): 1,203 s on 16 vCPUs (AMD EPYC).", "r²SCAN+rVV10 single point in VASP, after a rough start in RPBE, 16 runs (120 to 124 atoms): 441 to 875 s each on 32 vCPUs (AMD EPYC, Intel Xeon).", "r²SCAN+rVV10 relaxation of a molecule in VASP, with the learned potential PET-MAD choosing the steps, 2 runs (2 to 3 atoms): 57 to 77 s each on 8 vCPUs (AMD EPYC).", "r²SCAN+rVV10 single point of a molecule in VASP, after a rough start in RPBE, 2 runs (2 to 3 atoms): 91 to 102 s each on 8 vCPUs (AMD EPYC).", "r²SCAN+rVV10 relaxation in VASP, with the learned potential PET-MAD choosing the steps, 11 runs (121 to 124 atoms): 605 to 1,388 s each on 32 vCPUs (AMD EPYC, Intel Xeon).", "relaxations with the learned potential PET-MAD and D3(BJ), 2 runs (121 to 122 atoms): 184 to 237 s each on 8 vCPUs (AMD EPYC).", "search for the step's paths with the learned potential PET-MAD and D3(BJ) (124 atoms): 5,867 s on 16 vCPUs (AMD EPYC).", "starts for a second search with the learned potential PET-MAD and D3(BJ) (124 atoms): 459 s on 8 vCPUs (AMD EPYC).", "searches for saddles and their ends with a learned potential, and not DFT (124 atoms): 139 s on one shared H100.", "single points on a second search's paths with the learned potential PET-MAD and D3(BJ) (124 atoms): 45 s on 4 vCPUs (AMD EPYC).", "r²SCAN+rVV10 search for saddles and their ends in VASP, with the learned potential PET-MAD choosing the steps (124 atoms): 8,534 s on 32 vCPUs (AMD EPYC).", "r²SCAN+rVV10 relaxation in VASP, by BFGS steps (124 atoms): 2,783 s on 32 vCPUs (AMD EPYC).", "first guesses at the step's saddles with the learned potential PET-MAD and D3(BJ) (124 atoms): 451 s on 16 vCPUs (AMD EPYC).", "relaxations with a learned potential, and not DFT (121 atoms): 19 s on one shared H100.", "checks of the proposed structures with the learned potential PET-MAD and D3(BJ) (124 atoms): 35 s on 8 vCPUs (AMD EPYC).", "rev-vdW-DF2 single point of a molecule in VASP, after a rough start in RPBE, 2 runs (2 to 3 atoms): 40 to 48 s each on 8 vCPUs (AMD EPYC).", "RPBE single point of a molecule in VASP, after a rough start in RPBE, 2 runs (2 to 3 atoms): 19 to 26 s each on 8 vCPUs (AMD EPYC).", "HSE06-D3(BJ) single point of a molecule in VASP, after a rough start in RPBE, 2 runs (2 to 3 atoms): 28 to 37 s each on 8 vCPUs (AMD EPYC).", "rev-vdW-DF2 single point in VASP, after a rough start in RPBE, 5 runs (121 to 124 atoms): 391 to 654 s each on 16 vCPUs (AMD EPYC, Intel Xeon).", "RPBE single point in VASP, after a rough start in RPBE, 5 runs (121 to 124 atoms): 318 to 554 s each on 16 vCPUs (AMD EPYC, Intel Xeon).", "HSE06-D3(BJ) single point in VASP, after a rough start in RPBE, 5 runs (121 to 124 atoms): 1,651 to 2,838 s each on 32 vCPUs (AMD EPYC, Intel Xeon).", "r²SCAN+rVV10 force constants by finite differences in VASP, 5 runs (121 to 124 atoms): 16,549 to 23,474 s each on 32 vCPUs (AMD EPYC, Intel Xeon).", "r²SCAN+rVV10 force constants by finite differences in VASP, 2 runs (2 to 3 atoms): 359 to 424 s each on 8 vCPUs (AMD EPYC)."]}